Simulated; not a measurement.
{"formula": "RbCdSbI6", "space_group": "P312", "property": "Bader charges", "method": {"name": "r²SCAN+rVV10, with Bader's analysis of the density", "program": "our DFT code", "known_error": "In our tests on over 100 crystals, our DFT code's and VASP's mean charges of an element differed by 0.01 e in the median, and by about 0.3 e at most, in perchlorates, where our DFT code's match a calculation with all the electrons."}, "notes": ["A Bader charge is not an oxidation state: in a salt it's usually smaller, and in an alloy it also counts how the atoms share the space.", "Our own script averages the atoms' charges, and gives any maximum of the density on a bond between two like atoms of a non-metal or metalloid to those atoms.", "The values leave out spin–orbit coupling.", "The remaining notes are on the crystal's structure and ground state.", "The gap of a halide in r²SCAN+rVV10 is typically 25 to 35% too narrow, by our tests.", "With spin–orbit coupling a gap in r²SCAN+rVV10 is usually too narrow, so it needn't be nearer the real one than the gap without."], "structure": {"cell": {"a": 7.74, "c": 7.736}, "sites": [["Rb", "1a", 0, 0, 0], ["Cd", "1d", "1/3", "2/3", 0.5], ["Sb", "1f", "2/3", "1/3", 0.5], ["I", "6l", 0.0042, 0.3741, 0.2726]], "relaxed_in": "r²SCAN+rVV10", "starting_structure": "a calculated one from the Alexandria database"}, "values": {"mean_charges_e": {"Rb": 0.83, "Cd": 0.92, "Sb": 1.09, "I": -0.47}, "mean_basin_volumes_Å3": {"Rb": 30.3, "Cd": 18.7, "Sb": 23.3, "I": 52.9}}, "ground_state": {"method": "r²SCAN+rVV10", "program": "our DFT code", "energy_above_hull_meV_per_atom": 52, "magnetic_order": "none"}, "notes_on_the_results": {"notes": ["The basins leave out 3% of the cell, where the density is under 0.001 electrons per bohr³."]}, "run_times": {"this_property": ["Our DFT code, r²SCAN+rVV10 single point with Bader charges (9 atoms, 5×5×5 k-mesh): 54 s on 4 vCPUs (Intel Xeon)."]}}